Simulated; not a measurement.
{"formula": "MgZnSe2", "space_group": "Pna2_1", "property": "point defect", "of": {"defect": "Se on Zn's site"}, "method": {"name": "HSE06 supercell at one k-point, with the atoms held where r²SCAN+rVV10 left them after a search in PBEsol, and corrected for its size", "program": "VASP 6.6.1, with our DFT code for the band gap and the permittivities, and pydefect 0.10.1 for the correction"}, "notes": ["Charges from +4 to −2 were calculated, in a supercell of 48 atoms whose images lie 9.7 Å apart. There, at one mean-value k-point, away from Γ, VASP relaxed 30 defect structures with PBEsol, and then, with r²SCAN+rVV10, the best at each charge that the defect held. A relaxation stops, often at its first step in the second functional, once it is predicted to gain under 4 meV more in the first or 8 meV in the second, and that gain is counted. One that runs out of steps may have up to 50 meV left. The size correction (after Kumagai and Oba) uses a static permittivity of 7.7 to 8.1 by axis.", "Only the nearest neighbours are listed, so longer bonds may be left out.", "The remaining notes are on the crystal's structure and ground state.", "The gap in r²SCAN+rVV10 is typically 20 to 30% too narrow, by our tests."], "caution": "Some of these results are doubtful; see the notes after them.", "structure": {"cell": {"a": 7.081, "b": 8.201, "c": 6.677}, "sites": [["Mg", "4a", 0.0867, 0.1235, 0], ["Zn", "4a", 0.0802, 0.6258, 0.0021], ["Se", "4a", 0.0743, 0.6182, 0.3691], ["Se", "4a", 0.0912, 0.1324, 0.3847]], "relaxed_in": "r²SCAN+rVV10", "starting_structure": "a calculated one from the Alexandria database"}, "values": {"host_band_gap_eV": 3.12, "stable_charges": [2, 1, 0, -2], "transition_levels": [{"charges": "+2/+1", "above_valence_band_eV": 0.34, "below_conduction_band_eV": 2.78}, {"charges": "+1/0", "above_valence_band_eV": 0.72, "below_conduction_band_eV": 2.4}, {"charges": "0/-2", "above_valence_band_eV": 2.0, "below_conduction_band_eV": 1.12}]}, "ground_state": {"method": "r²SCAN+rVV10", "program": "our DFT code", "energy_above_hull_meV_per_atom": 24, "magnetic_order": "none"}, "notes_on_the_results": {"notes": ["VASP then ran HSE06 on five of the defect's structures and on the perfect cell, with the atoms held. Those are the states that were stable in r²SCAN or might become so, and the hybrid hasn't tested any other charge. The valence-band top is the perfect cell's highest level, moved by r²SCAN's step from its k-point to the true top, and the gap of 3.1 eV is HSE06's by our DFT code.", "As the Fermi level rises through the gap, the defect's charge goes from +2 to +1, then 0, then −2. (+2/+1) lies 0.34 eV above the valence-band top and 2.78 eV below the conduction-band bottom. (+1/0) lies 0.72 eV above the valence-band top and 2.40 eV below the conduction-band bottom. (0/−2) lies 2.00 eV above the valence-band top and 1.12 eV below the conduction-band bottom. It takes more than one electron at once (negative U), and there the charge −1 lies 0.21 eV higher.", "Counting from the valence-band top, the study from r²SCAN+rVV10's energies, in the same gap, has (+2/+1) at 0.34 eV; (+1/0) at 0.77 eV; (0/−2) at 1.94 eV.", "At a charge of +2, it has 4 Se at 2.55 to 2.61 Å, where Zn had 4 Se at 2.45 Å. At a charge of +1, with one unpaired electron and 86% of the atoms' spin on two Se, it has 4 Se at 2.54 to 2.99 Å, where Zn had 4 Se at 2.45 Å, and lies 0.6 Å off the site. At a charge of 0, it has 3 Se at 2.53 to 2.61 Å, where Zn had 4 Se at 2.45 Å (of which 1 Se is now 3.37 Å away), and lies 1.0 Å off the site. At a charge of −2, it has 2 Se at 2.48 to 2.82 Å and 2 Mg at 2.61 to 2.64 Å, where Zn had 4 Se at 2.45 Å (of which 2 Se are now 3.64 to 3.70 Å away), and lies 1.8 Å off the site, and one Se atom has moved 1.3 Å away from the defect's site.", "HSE06 often makes so wide a gap too narrow, by a few tenths of an eV or, in the widest, by over 2 eV, so levels may lie further from one edge or both than is given, and one just inside the true gap may be missed."], "on_the_method": {"known_error": "This sort of defect wasn't checked systematically, but donors' levels deeper than 0.1 eV were 0.3 eV from measured ones on average, and anion vacancies' 0.5 eV."}}, "run_times": {"this_property": ["Our DFT code, r²SCAN single point, 2 runs (16 atoms): 19 s (36 k-points) and 34 s (96 k-points) on 4 vCPUs (AMD EPYC).", "Our DFT code, r²SCAN single point with band energies (16 atoms, 36 k-points, bands at 72 k-points): 19 s on 16 vCPUs (AMD EPYC).", "Our DFT code, r²SCAN single point with band energies (16 atoms, 36 k-points, bands at 5 k-points): 22 s on 4 vCPUs (AMD EPYC).", "Our DFT code, HSE06 single point (16 atoms, 36 k-points): 2.2 min on 16 vCPUs (AMD EPYC).", "Our DFT code, r²SCAN single point with band energies (16 atoms, 54 k-points, bands at 4 k-points): 27 s on 4 vCPUs (AMD EPYC).", "Our DFT code, r²SCAN DFPT Γ-point phonons, permittivity and Born charges with their ground state (16 atoms, 48 k-points, further k-points of its own for the field's response): 2.1 min on 16 vCPUs (AMD EPYC).", "pydefect, finite-size charge corrections, 31 runs: 2 to 5 s each on 4 vCPUs, summing to 93 s.", "Its runs, timed or not, include those on the perfect crystal, and the semilocal search for the defect's structures."]}}